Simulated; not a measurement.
{"formula": "CsCaPuBr6", "space_group": "P-31c", "property": "refractive index and optical absorption", "method": {"name": "r²SCAN+rVV10 by independent particles, moved to HSE06's gap, without excitons, local fields, phonons or spin–orbit coupling", "program": "dft", "known_error": "We have no test on magnets, and in our tests on 54 other crystals with direct gaps over 1.2 eV, it missed the refractive index measured below the gap by 3% on average."}, "notes": ["Spin–orbit coupling, which is left out, splits a partly filled f shell, and may change the gap and this spectrum markedly.", "The onsets share the error of HSE06's gap. We have no test on such magnets, and in our tests on four magnetic dioxides of actinides HSE06 missed the measured gap by 0.3 eV on average.", "The remaining notes are on the crystal's structure and ground state.", "A partly filled 5f shell has several states in r²SCAN, and a calculation can end in one that is up to 0.1 eV per atom above the lowest, with another gap and another ranking of the magnetic orders.", "r²SCAN puts the filled 5f levels of plutonium too high and the empty ones too low, so the real gap may be much wider than r²SCAN's, as it was by 1.5 to 2 eV in our tests of three dioxides.", "With spin–orbit coupling a gap in r²SCAN+rVV10 is usually too narrow, so it needn't be nearer the real one than the gap without.", "r²SCAN+rVV10 can choose the wrong magnetic order, or give one to a crystal that really has none."], "caution": "Some of these results are doubtful; see the notes after them.", "values": {"refractive_index_at_long_wavelengths": 1.64, "electronic_permittivity": 2.69, "refractive_index_at_589_nm": 1.66, "refractive_index_at_589_nm_by_polarisation": {"across c": 1.66, "along c": 1.65}, "birefringence_at_long_wavelengths": 0.012, "birefringence_at_589_nm": 0.013, "abbe_number": 45, "onset_of_direct_absorption_at_1_per_μm_eV": 5.52, "onset_above_band_gap_eV": 2.0, "onset_of_direct_absorption_at_10_per_μm_eV": 6.17, "direct_absorption_at_589_nm_per_μm": 0, "efficiency_of_an_ideal_solar_cell_0.5_μm_thick_by_direct_absorption_percent": 0.1}, "structure": {"cell": {"a": 7.544, "c": 14.911}, "sites": [["Cs", "2b", 0, 0, 0], ["Ca", "2c", "1/3", "2/3", 0.25], ["Pu", "2d", "2/3", "1/3", 0.25], ["Br", "12i", 0.0007, 0.3851, 0.6376]], "relaxed_in": "r²SCAN+rVV10", "starting_structure": "a calculated one from the Alexandria database"}, "ground_state": {"method": "r²SCAN+rVV10", "program": "dft", "energy_above_hull_meV_per_atom": 47, "magnetic_order": "ferromagnetic", "kind_of_order_is_decided_in_this_method": false}, "notes_on_the_results": {"notes": ["Every transition is moved up by 2.47 eV, which makes the least direct gap 3.56 eV, as in HSE06. The band gap in HSE06 is 3.52 eV, and without phonons nothing is absorbed between the two.", "The transition across r²SCAN+rVV10's least direct gap, at M, is forbidden or nearly so: its Kane energy 2|p|²/m is under 0.01 eV. No transition at that point up to 3.0 eV higher has a mean Kane energy of 1 eV.", "Direct absorption that is under 1 per μm, but can still matter in a thick piece, begins at the least direct gap of 3.56 eV.", "Some polarisation reaches 1 per μm at 3.83 eV, but from 3.91 to 5.50 eV none does, and only at 5.56 eV do they all. By axis, it is first reached at 3.84 eV across c and 5.52 eV along c. In between, the strongest absorption falls back to 0.00 per μm, at 4.69 eV.", "Up to 11 eV, the mean ε₂, smoothed by 0.1 eV, has peaks of 0.89 at 6.3 eV, 0.84 at 6.9 eV, 0.72 at 7.5 eV and 3.8 at 9.4 eV.", "The shift exceeds the gap that it corrects, so the strength of the absorption near the edge is uncertain. Where that absorption is strong, the index is uncertain too, even at long wavelengths. In a magnet one shift for all transitions is crude, and those within an ion's own shell, which colour many such crystals, are missing. Its magnetic order, with its orbitals, has less symmetry than the given structure, and so adds to any difference between polarisations. Domains, or warmth, would average that part out. With Pu, spin–orbit coupling could lower the edge by anything from almost nothing to about 1.2 eV, and no value from this spectrum is corrected for that. If p, d or f levels of Pu form a band edge, spin–orbit coupling mixes them, which can brighten a weak or forbidden transition, though not one that parity forbids, and can shrink the spread between polarisations. r²SCAN+rVV10 misplaces the f levels of Pu, so the transitions from or to them are unreliable.", "The order of its spins splits polarisations that the given structure makes alike, so the spread of the onsets is unsure, and the birefringence may owe something to that order.", "A weaker band lies below the main absorption, and the onset at 1 per μm may be either's.", "The remaining notes are on the crystal's structure and ground state.", "The ground state's moments on plutonium are the spins alone, without the orbital moments that spin–orbit coupling brings. The real moments on plutonium, and their order, may be quite different, or they may vanish.", "The magnetic order is undecided, since the lowest states are too close to rank with confidence.", "A distortion to a lower symmetry strains the crystal by up to 0.7% and shifts atoms by up to 0.04 Å, which is averaged out in the structure that is given."]}, "run_times": {"this_property": ["HSE06 single point with band energies, 2 runs (18 atoms, 12 k-points, bands at 7 k-points, spin-polarised): 9.4 to 9.7 min each on 32 vCPUs (Intel Xeon).", "PBEsol+U single point, 2 runs (18 atoms, 4 k-points, spin-polarised): 43 to 98 s each on 4 vCPUs (Intel Xeon).", "PBEsol+U search for the lowest filling of the orbitals (18 atoms, 4 k-points, spin-polarised, light settings): 2.3 min on 4 vCPUs (Intel Xeon).", "r²SCAN+rVV10 single point with independent-particle optics, 2 runs (18 atoms, 60 k-points, spin-polarised): 5.9 min (1 k-point for the optics, 66 empty bands) and 55 min (156 empty bands, k·p interpolation between the k-points) on 16 vCPUs (Intel Xeon).", "Together these used 27 vCPU-hours."]}}